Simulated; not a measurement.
{"material": "monolayer BiOBr on Au(111)", "family": "contacts to monolayer semiconductors", "design": {"channel": "BiOBr", "contact": "Au", "face": null}, "system": "monolayer BiOBr on Au(111)", "channel": "BiOBr", "contact": "Au", "contact_structure": "fcc", "contact_face": "(111)", "method": "One unstrained sheet on a slab of the contact, relaxed in r²SCAN+rVV10 by our DFT code, with 0.1 eV of Gaussian smearing, from a structure that the learned potential PET-MAD had chosen and relaxed. The Fermi level and the electrostatic potential are from r²SCAN+rVV10 single points in our DFT code. The work of separation is from r²SCAN+rVV10 single points on the whole and its two parts, in our DFT code. The free sheet's HSE06 band edges, from our DFT code, with spin–orbit shifts from HSE06 runs with and without the coupling in our DFT code, are placed by the electrostatic potential at the sheet's innermost atoms. The values are the cells' weighted mean. The check against measurements used spin–orbit shifts from r²SCAN+rVV10 in VASP, and wasn't repeated with the shifts that are used here.", "check_against_measurements": {"summary": "Against published spectra of 18 monolayers on clean conductors (such as those of Bruix et al.), hole barriers were 0.20 eV off (root mean square, and 0.64 at worst), and the change from one channel to another 0.13 eV off, while three monolayer transistors' electron barriers (Xing et al. and Liu et al.) were 0.16 to 0.63 eV under the calculated ones. The change from one contact to another is much less sure: in those spectra it was 0.23 eV off, no better than predicting no change (0.20), and in devices, mostly of thicker flakes that were calculated as one sheet, it was 0.34 eV off against 0.42, a gain that rests on one laboratory's series, with only 5 of 14 large calculated changes measured at half their size or more. One more measured contact gave no result, as its relaxation didn't settle. A later comparison, with one spectrum each of MoSSe, WSSe, PtTe₂, phosphorene, arsenene and PbI₂ (such as that of Sakano et al.), was worse: their hole barriers were 0.38 eV off (0.73 for phosphorene), and a change of channel 0.41 eV, against 0.73 for predicting none. Beyond those, only the dichalcogenides of Mo and W, PtSe₂, InSe and GaSe were compared. The other properties, the metallic compounds and most of the other contacts weren't.", "properties": {"electron barrier": {"bar": "missed, with an error of 0.23 eV in a change of contact in spectra, against 0.20 for predicting no change, though it met the bar in devices and, over all the spectra, for a change of channel", "least_change_taken_as_resolved": "0.45 eV"}, "hole barrier": {"bar": "missed, with an error of 0.23 eV in a change of contact in spectra, against 0.20 for predicting no change, though it met the bar in devices and, over all the spectra, for a change of channel", "least_change_taken_as_resolved": "0.45 eV"}}, "failed": {"a barrier's change between two contacts, against spectra": "an error in a change of 0.23 eV, against a bar of 0.40 and 0.20 for predicting no change, though it beat that against devices"}}, "limits": "This is an ideal, clean and static contact to an undoped sheet, unlike a metal that is evaporated straight onto one. The free sheet's edges are moved rigidly, which leaves out the contact's screening of the gap and the mixing of their states. Barriers read from transistors can be far lower. Only pure Fe, Co and Ni have spin, and no charge density wave is looked for, though a contact's free top layer can relax into one. The sheet can shift one thin slab's work function by up to about 0.3 eV.", "caution": "Some of these results are doubtful; see the notes after them.", "definitions": "The electron barrier is the sheet's conduction edge less the Fermi level, and the hole barrier the Fermi level less its valence edge. The spacing is between the two facing planes of atoms. The work of separation parts the two without letting either relax.", "free_sheet": {"structure": "matlockite type", "lattice_A": [3.898, 3.898], "ionisation_energy_eV": 7.879, "electron_affinity_eV": 4.886}, "values": {"electron_barrier_eV": -0.153, "hole_barrier_eV": 3.147, "work_function_of_slab_underside_eV": 5.33, "vacuum_level_change_on_adding_sheet_eV": -0.565, "rigid_work_of_separation_J_per_m2": 0.383, "spacing_between_outer_planes_A": 3.166}, "cells": [{"contact_thickness": "4 planes", "contact_strains": [0.0063, -0.0317], "area_A2": 106.39, "weight": 0.5, "values": {"electron_barrier_eV": -0.157, "hole_barrier_eV": 3.15, "work_function_of_slab_underside_eV": 5.331, "vacuum_level_change_on_adding_sheet_eV": -0.572, "rigid_work_of_separation_J_per_m2": 0.382, "spacing_between_outer_planes_A": 3.169}, "largest_force_eV_per_A": 0.009, "structure_from_learned_potential": {"cell_A": [[3.898, 7.797, 0.0], [-11.695, 3.898, 0.0], [0.0, 0.0, 30.426]], "symbols": ["Bi", "Br", "Bi", "O", "O", "Br", "Bi", "Br", "Bi", "O", "O", "Br", "Bi", "Br", "Bi", "O", "O", "Br", "Bi", "Br", "Bi", "O", "O", "Br", "Bi", "Br", "Bi", "O", "O", "Br", "Bi", "Br", "Bi", "O", "O", "Br", "Bi", "Br", "Bi", "O", "O", "Br", "Au", "Au", "Au", "Au", "Au", "Au", "Au", "Au", "Au", "Au", "Au", "Au", "Au", "Au", "Au", "Au", "Au", "Au", "Au", "Au", "Au", "Au", "Au", "Au", "Au", "Au", "Au", "Au", "Au", "Au", "Au", "Au", "Au", "Au", "Au", "Au", "Au", "Au", "Au", "Au", "Au", "Au", "Au", "Au", "Au", "Au", "Au", "Au", "Au", "Au", "Au", "Au", "Au", "Au", "Au", "Au", "Au", "Au", "Au", "Au"], "positions_A": [[-15.294, 13.798, 21.812], [-13.348, 15.744, 23.426], [-13.35, 15.745, 19.305], [-15.296, 15.746, 20.55], [-13.347, 13.797, 20.549], [-15.29, 13.797, 17.661], [-15.295, 17.693, 21.815], [-13.347, 19.644, 23.424], [-13.351, 19.643, 19.319], [-15.296, 19.645, 20.556], [-13.347, 17.695, 20.553], [-15.295, 17.697, 17.656], [-11.401, 13.797, 21.814], [-9.449, 15.744, 23.424], [-9.451, 15.746, 19.32], [-11.4, 15.746, 20.553], [-9.449, 13.796, 20.556], [-11.402, 13.796, 17.657], [-11.398, 17.696, 21.816], [-9.449, 19.643, 23.425], [-9.451, 19.642, 19.306], [-11.396, 19.644, 20.553], [-9.449, 17.696, 20.554], [-11.397, 17.701, 17.65], [-7.497, 9.9, 21.817], [-5.551, 11.846, 23.425], [-5.552, 11.847, 19.305], [-7.498, 11.847, 20.552], [-5.55, 9.9, 20.552], [-7.497, 9.896, 17.648], [-7.497, 13.796, 21.817], [-5.551, 15.745, 23.424], [-5.553, 15.744, 19.318], [-7.499, 15.746, 20.556], [-5.55, 13.796, 20.553], [-7.497, 13.797, 17.659], [-7.5, 17.698, 21.818], [-5.55, 19.643, 23.424], [-5.552, 19.642, 19.319], [-7.5, 19.644, 20.553], [-5.55, 17.696, 20.555], [-7.5, 17.689, 17.651], [0.007, 0.002, 14.463], [1.313, 2.604, 14.472], [-1.55, 2.341, 14.462], [-4.416, 2.079, 14.467], [2.601, 5.196, 14.463], [-0.259, 4.934, 14.47], [-3.107, 4.677, 14.467], [-5.966, 4.42, 14.474], [-8.834, 4.159, 14.476], [1.055, 7.543, 14.465], [-1.804, 7.284, 14.475], [-4.669, 7.02, 14.468], [-7.527, 6.764, 14.466], [-3.373, 9.613, 14.469], [-6.23, 9.354, 14.466], [-7.71, 10.049, 11.976], [-10.309, 4.851, 11.976], [-1.473, 0.693, 11.976], [-0.433, 8.23, 11.976], [-9.01, 7.45, 11.976], [-0.173, 3.292, 11.976], [-3.032, 3.032, 11.976], [-5.891, 2.772, 11.976], [-4.851, 10.309, 11.976], [1.126, 5.891, 11.976], [-1.733, 5.631, 11.976], [-4.592, 5.371, 11.976], [-7.45, 5.111, 11.976], [-3.292, 7.97, 11.976], [-6.151, 7.71, 11.976], [-7.624, 8.403, 9.508], [-6.324, 11.002, 9.508], [2.512, 6.844, 9.508], [-0.346, 6.584, 9.508], [-8.923, 5.804, 9.508], [-0.087, 1.646, 9.508], [-2.946, 1.386, 9.508], [-1.906, 8.923, 9.508], [-4.765, 8.663, 9.508], [1.213, 4.245, 9.508], [-1.646, 3.985, 9.508], [-4.505, 3.725, 9.508], [-7.364, 3.465, 9.508], [-3.205, 6.324, 9.508], [-6.064, 6.064, 9.508], [-7.537, 6.757, 7.0], [-6.238, 9.356, 7.0], [2.599, 5.198, 7.0], [-0.26, 4.938, 7.0], [-8.836, 4.158, 7.0], [3.898, 7.797, 7.0], [1.04, 7.537, 7.0], [-1.819, 7.277, 7.0], [-4.678, 7.017, 7.0], [1.3, 2.599, 7.0], [-1.559, 2.339, 7.0], [-4.418, 2.079, 7.0], [-3.379, 9.616, 7.0], [-3.119, 4.678, 7.0], [-5.978, 4.418, 7.0]]}, "structure_after_dft": {"cell_A": [[3.898, 7.797, 0.0], [-11.695, 3.898, 0.0], [0.0, 0.0, 30.426]], "symbols": ["Bi", "Br", "Bi", "O", "O", "Br", "Bi", "Br", "Bi", "O", "O", "Br", "Bi", "Br", "Bi", "O", "O", "Br", "Bi", "Br", "Bi", "O", "O", "Br", "Bi", "Br", "Bi", "O", "O", "Br", "Bi", "Br", "Bi", "O", "O", "Br", "Bi", "Br", "Bi", "O", "O", "Br", "Au", "Au", "Au", "Au", "Au", "Au", "Au", "Au", "Au", "Au", "Au", "Au", "Au", "Au", "Au", "Au", "Au", "Au", "Au", "Au", "Au", "Au", "Au", "Au", "Au", "Au", "Au", "Au", "Au", "Au", "Au", "Au", "Au", "Au", "Au", "Au", "Au", "Au", "Au", "Au", "Au", "Au", "Au", "Au", "Au", "Au", "Au", "Au", "Au", "Au", "Au", "Au", "Au", "Au", "Au", "Au", "Au", "Au", "Au", "Au"], "positions_A": [[-15.296, 13.796, 21.686], [-13.347, 15.744, 23.278], [-13.345, 15.745, 19.185], [-15.296, 15.744, 20.433], [-13.347, 13.795, 20.434], [-15.293, 13.792, 17.596], [-15.296, 17.692, 21.687], [-13.347, 19.643, 23.277], [-13.348, 19.642, 19.185], [-15.296, 19.642, 20.435], [-13.347, 17.694, 20.435], [-15.296, 17.699, 17.597], [-11.398, 13.795, 21.687], [-9.448, 15.744, 23.277], [-9.447, 15.746, 19.186], [-11.398, 15.744, 20.435], [-9.449, 13.794, 20.434], [-11.404, 13.794, 17.598], [-11.398, 17.694, 21.688], [-9.448, 19.642, 23.277], [-9.449, 19.642, 19.185], [-11.398, 19.643, 20.435], [-9.449, 17.693, 20.436], [-11.399, 17.694, 17.599], [-7.499, 9.896, 21.687], [-5.551, 11.846, 23.277], [-5.552, 11.846, 19.185], [-7.499, 11.846, 20.433], [-5.55, 9.897, 20.434], [-7.497, 9.895, 17.599], [-7.499, 13.795, 21.687], [-5.55, 15.744, 23.277], [-5.55, 15.744, 19.184], [-7.5, 15.745, 20.435], [-5.55, 13.795, 20.434], [-7.496, 13.798, 17.6], [-7.499, 17.694, 21.688], [-5.55, 19.643, 23.277], [-5.55, 19.642, 19.186], [-7.499, 19.642, 20.434], [-5.55, 17.694, 20.434], [-7.502, 17.688, 17.6], [0.067, 0.004, 14.427], [1.376, 2.605, 14.432], [-1.49, 2.342, 14.43], [-4.353, 2.081, 14.429], [2.659, 5.197, 14.433], [-0.198, 4.937, 14.43], [-3.047, 4.681, 14.429], [-5.908, 4.421, 14.43], [-8.775, 4.159, 14.43], [1.116, 7.545, 14.429], [-1.745, 7.283, 14.431], [-4.612, 7.022, 14.429], [-7.466, 6.764, 14.429], [-3.309, 9.618, 14.427], [-6.168, 9.358, 14.43], [-7.71, 10.049, 12.003], [-10.309, 4.851, 12.003], [-1.473, 0.693, 12.003], [-0.433, 8.23, 12.003], [-9.01, 7.45, 12.003], [-0.173, 3.292, 12.003], [-3.032, 3.032, 12.003], [-5.891, 2.772, 12.003], [-4.851, 10.309, 12.003], [1.126, 5.891, 12.003], [-1.733, 5.631, 12.003], [-4.592, 5.371, 12.003], [-7.45, 5.111, 12.003], [-3.292, 7.97, 12.003], [-6.151, 7.71, 12.003], [-7.624, 8.403, 9.62], [-6.324, 11.002, 9.62], [2.512, 6.844, 9.62], [-0.346, 6.584, 9.62], [-8.923, 5.804, 9.62], [-0.087, 1.646, 9.62], [-2.946, 1.386, 9.62], [-1.906, 8.923, 9.62], [-4.765, 8.663, 9.62], [1.213, 4.245, 9.62], [-1.646, 3.985, 9.62], [-4.505, 3.725, 9.62], [-7.364, 3.465, 9.62], [-3.205, 6.324, 9.62], [-6.064, 6.064, 9.62], [-7.537, 6.757, 7.188], [-6.238, 9.356, 7.188], [2.599, 5.198, 7.188], [-0.26, 4.938, 7.188], [-8.836, 4.158, 7.188], [3.898, 7.797, 7.188], [1.04, 7.537, 7.188], [-1.819, 7.277, 7.188], [-4.678, 7.017, 7.188], [1.3, 2.599, 7.188], [-1.559, 2.339, 7.188], [-4.418, 2.079, 7.188], [-3.379, 9.616, 7.188], [-3.119, 4.678, 7.188], [-5.978, 4.418, 7.188]]}}, {"contact_thickness": "5 planes", "contact_strains": [0.0063, -0.0317], "area_A2": 106.39, "weight": 0.5, "values": {"electron_barrier_eV": -0.15, "hole_barrier_eV": 3.144, "work_function_of_slab_underside_eV": 5.328, "vacuum_level_change_on_adding_sheet_eV": -0.559, "rigid_work_of_separation_J_per_m2": 0.385, "spacing_between_outer_planes_A": 3.163}, "largest_force_eV_per_A": 0.011, "structure_from_learned_potential": {"cell_A": [[3.898, 7.797, 0.0], [-11.695, 3.898, 0.0], [0.0, 0.0, 32.887]], "symbols": ["Bi", "Br", "Bi", "O", "O", "Br", "Bi", "Br", "Bi", "O", "O", "Br", "Bi", "Br", "Bi", "O", "O", "Br", "Bi", "Br", "Bi", "O", "O", "Br", "Bi", "Br", "Bi", "O", "O", "Br", "Bi", "Br", "Bi", "O", "O", "Br", "Bi", "Br", "Bi", "O", "O", "Br", "Au", "Au", "Au", "Au", "Au", "Au", "Au", "Au", "Au", "Au", "Au", "Au", "Au", "Au", "Au", "Au", "Au", "Au", "Au", "Au", "Au", "Au", "Au", "Au", "Au", "Au", "Au", "Au", "Au", "Au", "Au", "Au", "Au", "Au", "Au", "Au", "Au", "Au", "Au", "Au", "Au", "Au", "Au", "Au", "Au", "Au", "Au", "Au", "Au", "Au", "Au", "Au", "Au", "Au", "Au", "Au", "Au", "Au", "Au", "Au", "Au", "Au", "Au", "Au", "Au", "Au", "Au", "Au", "Au", "Au", "Au", "Au", "Au", "Au", "Au"], "positions_A": [[-15.291, 13.796, 24.273], [-13.345, 15.742, 25.887], [-13.346, 15.743, 21.765], [-15.292, 15.744, 23.011], [-13.344, 13.795, 23.009], [-15.288, 13.796, 20.127], [-15.293, 17.69, 24.276], [-13.344, 19.641, 25.884], [-13.348, 19.641, 21.781], [-15.293, 19.642, 23.017], [-13.344, 17.693, 23.014], [-15.293, 17.693, 20.12], [-11.398, 13.795, 24.275], [-9.446, 15.742, 25.885], [-9.447, 15.743, 21.782], [-11.397, 15.744, 23.014], [-9.446, 13.794, 23.017], [-11.397, 13.793, 20.121], [-11.395, 17.694, 24.277], [-9.446, 19.641, 25.886], [-9.448, 19.639, 21.766], [-11.394, 19.641, 23.014], [-9.446, 17.693, 23.015], [-11.393, 17.7, 20.114], [-7.494, 9.897, 24.279], [-5.548, 11.844, 25.887], [-5.55, 11.845, 21.765], [-7.495, 11.844, 23.013], [-5.547, 9.898, 23.014], [-7.494, 9.893, 20.112], [-7.495, 13.793, 24.279], [-5.548, 15.742, 25.885], [-5.55, 15.742, 21.781], [-7.496, 15.743, 23.018], [-5.547, 13.793, 23.014], [-7.496, 13.793, 20.124], [-7.498, 17.695, 24.28], [-5.548, 19.641, 25.885], [-5.55, 19.639, 21.781], [-7.498, 19.641, 23.014], [-5.547, 17.693, 23.017], [-7.497, 17.686, 20.116], [0.009, 0.003, 16.925], [1.315, 2.605, 16.933], [-1.548, 2.341, 16.925], [-4.414, 2.078, 16.929], [2.604, 5.196, 16.923], [-0.257, 4.933, 16.931], [-3.104, 4.677, 16.928], [-5.963, 4.42, 16.937], [-8.832, 4.159, 16.939], [1.057, 7.542, 16.924], [-1.802, 7.283, 16.936], [-4.668, 7.02, 16.928], [-7.526, 6.764, 16.927], [-3.37, 9.613, 16.931], [-6.226, 9.356, 16.928], [-7.71, 10.049, 14.434], [-10.309, 4.851, 14.434], [-1.473, 0.693, 14.434], [-0.433, 8.23, 14.434], [-9.01, 7.45, 14.434], [-0.173, 3.292, 14.434], [-3.032, 3.032, 14.434], [-5.891, 2.772, 14.434], [-4.851, 10.309, 14.434], [1.126, 5.891, 14.434], [-1.733, 5.631, 14.434], [-4.592, 5.371, 14.434], [-7.45, 5.111, 14.434], [-3.292, 7.97, 14.434], [-6.151, 7.71, 14.434], [-7.624, 8.403, 11.977], [-6.324, 11.002, 11.977], [2.512, 6.844, 11.977], [-0.346, 6.584, 11.977], [-8.923, 5.804, 11.977], [-0.087, 1.646, 11.977], [-2.946, 1.386, 11.977], [-1.906, 8.923, 11.977], [-4.765, 8.663, 11.977], [1.213, 4.245, 11.977], [-1.646, 3.985, 11.977], [-4.505, 3.725, 11.977], [-7.364, 3.465, 11.977], [-3.205, 6.324, 11.977], [-6.064, 6.064, 11.977], [-7.537, 6.757, 9.515], [-6.238, 9.356, 9.515], [2.599, 5.198, 9.515], [-0.26, 4.938, 9.515], [-8.836, 4.158, 9.515], [3.898, 7.797, 9.515], [1.04, 7.537, 9.515], [-1.819, 7.277, 9.515], [-4.678, 7.017, 9.515], [1.3, 2.599, 9.515], [-1.559, 2.339, 9.515], [-4.418, 2.079, 9.515], [-3.379, 9.616, 9.515], [-3.119, 4.678, 9.515], [-5.978, 4.418, 9.515], [-7.45, 5.111, 7.0], [-6.151, 7.71, 7.0], [-9.01, 7.45, 7.0], [-0.173, 3.292, 7.0], [-4.851, 10.309, 7.0], [-7.71, 10.049, 7.0], [1.126, 5.891, 7.0], [-1.733, 5.631, 7.0], [-4.592, 5.371, 7.0], [-10.309, 4.851, 7.0], [-1.473, 0.693, 7.0], [-0.433, 8.23, 7.0], [-3.292, 7.97, 7.0], [-3.032, 3.032, 7.0], [-5.891, 2.772, 7.0]]}, "structure_after_dft": {"cell_A": [[3.898, 7.797, 0.0], [-11.695, 3.898, 0.0], [0.0, 0.0, 32.887]], "symbols": ["Bi", "Br", "Bi", "O", "O", "Br", "Bi", "Br", "Bi", "O", "O", "Br", "Bi", "Br", "Bi", "O", "O", "Br", "Bi", "Br", "Bi", "O", "O", "Br", "Bi", "Br", "Bi", "O", "O", "Br", "Bi", "Br", "Bi", "O", "O", "Br", "Bi", "Br", "Bi", "O", "O", "Br", "Au", "Au", "Au", "Au", "Au", "Au", "Au", "Au", "Au", "Au", "Au", "Au", "Au", "Au", "Au", "Au", "Au", "Au", "Au", "Au", "Au", "Au", "Au", "Au", "Au", "Au", "Au", "Au", "Au", "Au", "Au", "Au", "Au", "Au", "Au", "Au", "Au", "Au", "Au", "Au", "Au", "Au", "Au", "Au", "Au", "Au", "Au", "Au", "Au", "Au", "Au", "Au", "Au", "Au", "Au", "Au", "Au", "Au", "Au", "Au", "Au", "Au", "Au", "Au", "Au", "Au", "Au", "Au", "Au", "Au", "Au", "Au", "Au", "Au", "Au"], "positions_A": [[-15.294, 13.793, 24.135], [-13.345, 15.742, 25.726], [-13.343, 15.742, 21.633], [-15.294, 15.742, 22.882], [-13.345, 13.793, 22.883], [-15.291, 13.791, 20.048], [-15.294, 17.69, 24.135], [-13.345, 19.641, 25.726], [-13.346, 19.64, 21.633], [-15.294, 19.64, 22.883], [-13.345, 17.691, 22.884], [-15.294, 17.695, 20.048], [-11.396, 13.793, 24.135], [-9.446, 15.742, 25.726], [-9.445, 15.744, 21.633], [-11.396, 15.742, 22.883], [-9.446, 13.792, 22.882], [-11.401, 13.792, 20.049], [-11.396, 17.692, 24.136], [-9.446, 19.64, 25.726], [-9.446, 19.64, 21.632], [-11.395, 19.641, 22.883], [-9.446, 17.691, 22.884], [-11.396, 17.691, 20.05], [-7.496, 9.894, 24.135], [-5.548, 11.844, 25.726], [-5.549, 11.844, 21.632], [-7.497, 11.844, 22.882], [-5.547, 9.895, 22.883], [-7.495, 9.893, 20.05], [-7.497, 13.793, 24.135], [-5.548, 15.742, 25.726], [-5.548, 15.742, 21.631], [-7.497, 15.742, 22.883], [-5.548, 13.793, 22.882], [-7.494, 13.796, 20.051], [-7.497, 17.692, 24.136], [-5.547, 19.64, 25.726], [-5.548, 19.64, 21.633], [-7.497, 19.64, 22.883], [-5.548, 17.692, 22.883], [-7.5, 17.688, 20.05], [0.017, 0.018, 16.884], [1.33, 2.62, 16.888], [-1.539, 2.356, 16.887], [-4.405, 2.094, 16.886], [2.608, 5.209, 16.891], [-0.251, 4.948, 16.888], [-3.097, 4.693, 16.886], [-5.955, 4.434, 16.886], [-8.826, 4.172, 16.886], [1.07, 7.56, 16.886], [-1.792, 7.297, 16.887], [-4.661, 7.036, 16.886], [-7.514, 6.78, 16.885], [-3.359, 9.632, 16.883], [-6.216, 9.371, 16.887], [-7.71, 10.049, 14.439], [-10.309, 4.851, 14.439], [-1.473, 0.693, 14.439], [-0.433, 8.23, 14.439], [-9.01, 7.45, 14.439], [-0.173, 3.292, 14.439], [-3.032, 3.032, 14.439], [-5.891, 2.772, 14.439], [-4.851, 10.309, 14.439], [1.126, 5.891, 14.439], [-1.733, 5.631, 14.439], [-4.592, 5.371, 14.439], [-7.45, 5.111, 14.439], [-3.292, 7.97, 14.439], [-6.151, 7.71, 14.439], [-7.624, 8.403, 12.04], [-6.324, 11.002, 12.04], [2.512, 6.844, 12.04], [-0.346, 6.584, 12.04], [-8.923, 5.804, 12.04], [-0.087, 1.646, 12.04], [-2.946, 1.386, 12.04], [-1.906, 8.923, 12.04], [-4.765, 8.663, 12.04], [1.213, 4.245, 12.04], [-1.646, 3.985, 12.04], [-4.505, 3.725, 12.04], [-7.364, 3.465, 12.04], [-3.205, 6.324, 12.04], [-6.064, 6.064, 12.04], [-7.537, 6.757, 9.64], [-6.238, 9.356, 9.64], [2.599, 5.198, 9.64], [-0.26, 4.938, 9.64], [-8.836, 4.158, 9.64], [3.898, 7.797, 9.64], [1.04, 7.537, 9.64], [-1.819, 7.277, 9.64], [-4.678, 7.017, 9.64], [1.3, 2.599, 9.64], [-1.559, 2.339, 9.64], [-4.418, 2.079, 9.64], [-3.379, 9.616, 9.64], [-3.119, 4.678, 9.64], [-5.978, 4.418, 9.64], [-7.45, 5.111, 7.188], [-6.151, 7.71, 7.188], [-9.01, 7.45, 7.188], [-0.173, 3.292, 7.188], [-4.851, 10.309, 7.188], [-7.71, 10.049, 7.188], [1.126, 5.891, 7.188], [-1.733, 5.631, 7.188], [-4.592, 5.371, 7.188], [-10.309, 4.851, 7.188], [-1.473, 0.693, 7.188], [-0.433, 8.23, 7.188], [-3.292, 7.97, 7.188], [-3.032, 3.032, 7.188], [-5.891, 2.772, 7.188]]}}], "notes_on_the_results": {"notes": ["in the slab's own method the sheet's conduction edge lies at +0.03 eV from the Fermi level, so with 0.1 eV of smearing electrons enter that band and hold the Fermi level there; the electron barrier uses HSE06's edge with its spin–orbit shift, which lies at −0.18 eV from that one", "a negative electron barrier means that there is none, and its size is overstated, by up to 0.18 eV, since in the slab's own method, which has no spin–orbit coupling, that band begins to fill so much later"]}, "run_times": ["starting structure from the learned potential PET-MAD, 2 runs (102 to 117 atoms): 35 to 43 s each on 16 vCPUs (AMD EPYC).", "r²SCAN+rVV10 relaxation in our DFT code, 2 runs (102 to 117 atoms): 471 to 686 s each on 60 vCPUs (AMD EPYC).", "r²SCAN+rVV10 single point in our DFT code, 2 runs (102 to 117 atoms): 223 to 261 s each on 60 vCPUs (AMD EPYC).", "r²SCAN+rVV10 single points on the whole and its two parts in our DFT code, 2 runs (102 to 117 atoms): 115 to 339 s each on 60 vCPUs (AMD EPYC).", "HSE06 run on the free sheet of BiOBr for its spin–orbit shifts, without the coupling, started from r²SCAN, in our DFT code (6 atoms): 557 s on 16 vCPUs (Intel Xeon).", "HSE06 run on the free sheet of BiOBr for its spin–orbit shifts, with the coupling, started from r²SCAN, in our DFT code (6 atoms): 3,389 s on 16 vCPUs (Intel Xeon)."]}